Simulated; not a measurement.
{"formula": "RuCu4Zn5", "space_group": "Pmmm", "property": "magnetic moments under pressure", "method": {"name": "r²SCAN, from cells of slightly less and more volume with the shape and atoms relaxed, at 0 K", "program": "dft", "known_error": "In our tests of r²SCAN on three strongly magnetic metals, the net moment's fall with pressure was within 12% of the measured one in two of them, but three times too small in YFe₂, and in 29 crystals whose d ln m/d ln V was 1 or more, another meta-GGA found no magnetic order in half, and typically differed by a factor of two in the rest."}, "notes": ["The remaining notes are on the crystal's structure and ground state.", "r²SCAN can give a metal moments that are too large, or that the real one lacks, and can choose the wrong order."], "caution": "Some of these results are doubtful; see the notes after them.", "structure": {"cell": {"a": 2.817, "b": 3.154, "c": 14.233}, "sites": [["Ru", "1a", 0, 0, 0], ["Cu", "2q", 0, 0, 0.2042], ["Cu", "2q", 0, 0, 0.401], ["Zn", "1h", 0.5, 0.5, 0.5], ["Zn", "2t", 0.5, 0.5, 0.106], ["Zn", "2t", 0.5, 0.5, 0.3035]], "relaxed_in": "r²SCAN", "starting_structure": "a calculated one from the Alexandria database"}, "values": {"log_moment_slope_with_log_volume": null, "hydrostatic_bulk_modulus_GPa": null}, "ground_state": {"method": "r²SCAN", "program": "dft", "energy_above_hull_meV_per_atom": 44, "magnetic_order": "antiferromagnetic"}, "notes_on_the_results": {"notes": ["Under pressure the cell's shape doesn't follow smoothly, so the numbers that follow may be far off, and don't count as results. With 2% less and more volume (steps of 0.02 in ln V), and the shape and atoms relaxed, in the same magnetic order, the pressure changes by +3.02 and −2.75 GPa, which is a bulk modulus of 144 GPa. Each 1% of volume changes a by 0.11%, b by 0.68% and c by 0.21%. The integral of the spin density's size, which is 0.09 μB per atom, changes by −3.97% when squeezed and by +3.72% when stretched, so d ln m/d ln V is 1.92.", "The remaining notes are on the crystal's structure and ground state.", "The crystal's relaxation began in space group P4/mmm with 10 atoms in the primitive cell, and didn't keep that symmetry.", "Against the structure on which the magnetic orders were first compared, the lowest one's relaxation strains the crystal by up to 6.0%.", "The ground state leaves out spin–orbit coupling, which is strong on Ru, and can change or remove the moments, and with them the order and any gap."]}, "run_times": {"this_property": ["r²SCAN relaxation in a fixed cell, 8 runs (20 atoms, 360 k-points, spin-polarised): from 30 s (2 steps) to 95 s (3 steps) on 16 vCPUs, summing to 7.6 min."]}}